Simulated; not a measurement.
{"formula": "KCeCu2F8", "space_group": "I422", "property": "effective masses", "method": {"name": "r²SCAN+U without spin–orbit coupling or phonons, as the bare bands' conductivity masses, averaged over each edge's carriers at 300 K", "program": "The DFT code and BoltzTraP2 26.3.1", "known_error": "Our tests don't cover masses that fail their checks, or that are from a gap under 0.1 eV."}, "notes": ["These masses can depend strongly on the U, and with the same U two codes differed by a quarter in one of our tests. Real carriers in such a crystal may hop as small polarons, which are left out.", "The remaining notes are on the crystal's structure and ground state.", "r²SCAN+U can choose the wrong magnetic order, or give one to a crystal that really has none."], "caution": "Some of these results are doubtful; see the notes after them.", "structure": {"cell": {"a": 5.736, "c": 10.542}, "sites": [["K", "2a", 0, 0, 0], ["Ce", "2b", 0, 0, 0.5], ["Cu", "4d", 0, 0.5, 0.25], ["F", "16k", 0.1477, 0.3121, 0.6254]], "relaxed_in": "r²SCAN+U (U = 1 eV on Ce)", "starting_structure": "a calculated one, made by putting other elements into a structure from the Materials Project or the Crystallography Open Database and relaxing it with the learned potential PET-OMat"}, "values": {"electron_mass_mₑ": null, "hole_mass_mₑ": null}, "ground_state": {"method": "r²SCAN+U", "program": "dft", "energy_above_hull_meV_per_atom": 24, "magnetic_order": "ferrimagnetic", "kind_of_order_is_decided_in_this_method": false}, "notes_on_the_results": {"notes": ["Carrier masses, by BoltzTraP2 on the DFT code's bands in r²SCAN+U without spin–orbit coupling, whose gap is 0.08 eV. They are averaged over the carriers in all of a band edge's valleys at 300 K, with one relaxation time, and over magnetic domains. Below, k is in the reciprocal axes of the conventional cell. The figures in these notes are only a guide, and aren't given as values.", "Electrons, whose edge lies at the zone-boundary point k = (0.5, 0.5, 0): 5.96 mₑ in the ab plane and 2.13 along c, with a harmonic mean of 3.72. Their density-of-states mass, that of one band with both spins which would hold as many carriers as all their valleys do, is 2.83 mₑ. At the edge's own wavevector, the next band of its spin lies 0.32 eV higher. Among the states within 0.1 eV of the edge, that vertical distance falls to about 0.13 eV. The other spin's edge lies about 2.47 eV higher.", "Holes, whose edge lies at a point near k = (0.16, 0.16, 0.74): 34.4 mₑ in the ab plane and 13.0 along c, with a harmonic mean of 22.2. Their density-of-states mass, that of one band with both spins which would hold as many carriers as all their valleys do, is 12.2 mₑ. At the edge's own wavevector, the next band of its spin lies 2.11 eV lower. Among the states within 0.1 eV of the edge, that vertical distance falls to about 2.01 eV. The other spin's edge lies about 2.12 eV lower.", "With a gap under 0.1 eV the masses are unsure, since a slight error in the levels could close it, or change a light mass greatly.", "The remaining notes are on the crystal's structure and ground state.", "The magnetic order is undecided, since the lowest states are too close to rank with confidence.", "An order of the f orbitals shifts atoms by up to 0.02 Å, which is averaged out in the structure that is given.", "The crystal has moments on Cu, which has no U, and in our tests on such compounds so narrow a gap in r²SCAN+U was typically a seventh of HSE06's."]}, "run_times": {"this_property": ["r²SCAN+U single point with band energies, 6 runs (12 atoms, 480 k-points, spin-polarised): from 96 s (bands at 89 k-points) to 4.5 min (bands at 320 k-points) on 16 vCPUs, summing to 18 min.", "BoltzTraP2, band interpolation and Boltzmann transport (12 atoms, 3 bands, 429 irreducible k-points): 7 s on 4 vCPUs (AMD EPYC).", "Together these used 4.9 vCPU-hours."]}}